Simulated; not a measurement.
{"formula": "Ba2WO5", "space_group": "Pnma", "property": "relaxed structure and formation energy", "method": {"name": "r²SCAN", "program": "dft", "known_error": "On oxides and halides in our tests, it missed measured formation enthalpies by 0.07 eV per atom and volumes by 1% on average. Its competing phases and elements may have used one too. Put on one zero, their energies agreed within 0.13 meV per atom in nine of ten, but about one magnetic run in fifty ended in another state."}, "notes": ["A learned potential took the relaxation's first steps, and DFT finished it. No distortion of lower symmetry was looked for, except any that an order of spins or orbitals brings, so the crystal may be unstable against one.", "The values with spin–orbit coupling rest on a further run, with no atom moved. All the others leave it out.", "The hull is built from a list of measured and predicted phases of these elements, in the same method. Most of those were relaxed by a learned potential and then loosely by DFT, which in a few left the potential's cell as it was.", "In our tests the cohesive energies of 22 transition metals missed by 0.4 eV per atom on average, and a compound carries its elements' errors in proportion.", "A label such as Ba1 counts that element's sites, in the structure's order.", "The formation energy is relative to bcc Ba, bcc W and O₂ molecules.", "Our list of phases has no other structure of this formula, so none was compared.", "In a wide-gap oxide of Ti, V, Nb, Ta, Mo or W, the gap in r²SCAN is typically 0 to 15% below the measured edge of absorption, by our tests."], "values": {"formation_energy_eV_per_atom": -2.951, "energy_above_hull_meV_per_atom": 0, "cohesive_energy_eV_per_atom": 6.23, "band_gap_eV": 3.25, "gap_is_direct": false, "least_direct_gap_eV": 3.32, "density_g_per_cm3": 7.28, "volume_Å3_per_atom": 15.34, "magnetic_order": "none", "formation_energy_with_spin_orbit_eV_per_atom": -2.944, "band_gap_with_spin_orbit_eV": 3.23, "least_direct_gap_with_spin_orbit_eV": 3.29, "dimensions_of_bonding": 3, "is_polar": false, "nearest_neighbours_Å": {"W–O": 1.83, "Ba–O": 2.62}, "neighbours": {"Ba1": "10 O at 2.62 to 2.93 Å", "Ba2": "10 O at 2.73 to 2.98 Å [1 more O at 3.60 Å]", "W": "6 O at 1.83 to 2.09 Å [WO₆ octahedron, uneven bonds, angles 84 to 97°]", "O1": "2 W at 2.09 Å (180° apart) and 4 Ba (2 at 2.86 and 2 at 2.96 Å)", "O2, O3 and O4": "1 W at 1.83 to 1.94 Å and 4 Ba at 2.62 to 2.98 Å"}, "shortest_distances_of_other_pairs_Å": {"Ba–W": 3.52, "Ba–Ba": 3.8}, "lowest_mixture_of_other_formulas": [{"formula": "Ba3W2O9", "space_group": "R-3c", "share_of_atoms": 0.583, "formation_energy_eV_per_atom": -2.919, "structure_is_from": "the Materials Project"}, {"formula": "Ba3WO6", "space_group": "P1", "share_of_atoms": 0.417, "formation_energy_eV_per_atom": -2.94, "structure_is_by_analogy": true}], "energy_above_that_mixture_meV_per_atom": -23}, "measured": ["Measured: band gap 3.9 eV (powder, UV-vis diffuse reflectance)."], "structure": {"cell": {"a": 7.422, "b": 5.736, "c": 11.533}, "sites": [["Ba", "4c", 0.0218, 0.25, 0.2144], ["Ba", "4c", 0.3229, 0.25, 0.9157], ["W", "4c", 0.322, 0.25, 0.5657], ["O", "4a", 0, 0, 0], ["O", "4c", 0.225, 0.25, 0.4092], ["O", "4c", 0.4734, 0.25, 0.6947], ["O", "8d", 0.1768, 0.0104, 0.6143]], "relaxed_in": "r²SCAN", "before_relaxation": {"source": "a calculated one from the Materials Project", "space_group": "Pnma", "cell": {"a": 7.444, "b": 5.758, "c": 11.6}, "sites": [["Ba", "4c", 0.0223, 0.25, 0.2145], ["Ba", "4c", 0.3248, 0.25, 0.9157], ["W", "4c", 0.3227, 0.25, 0.5653], ["O", "4a", 0, 0, 0], ["O", "4c", 0.2242, 0.25, 0.4098], ["O", "4c", 0.4741, 0.25, 0.6943], ["O", "8d", 0.177, 0.0104, 0.6145]]}}, "notes_on_the_results": {"notes": ["Through its 10 O, Ba1 shares faces with 7 Ba and 3 W, an edge with 1 Ba, and corners with 6 Ba and 3 W. Through its 10 O, Ba2 shares faces with 5 Ba and 3 W, edges with 3 Ba and 1 W, and corners with 8 Ba and 1 W. Through its 6 O, W shares faces with 6 Ba, an edge with 1 Ba, and corners with 4 Ba and 2 W (W–O–W 180°).", "The relaxed crystal is itself among the listed phases, one from the Materials Project, and the Materials Project or the COD lists a sample in its space group.", "No moments survive from a start with parallel spins.", "The band gap is indirect, from a point near k = (0, 0.39, 0) to the zone-boundary point k = (0.5, 0, 0.5). The least direct gap lies at the zone-boundary point k = (0.5, 0, 0.5). Here k is in the reciprocal axes of the conventional cell."]}, "run_times": {"relaxation_and_ground_state": ["The learned potential PET-MAD, first guess at the structure, which DFT may not use (32 atoms): 13 s on 4 vCPUs (AMD EPYC).", "r²SCAN single point, 3 runs (32 atoms): from 13 s (18 k-points) to 48 s (80 k-points) on 4 vCPUs, summing to 93 s.", "r²SCAN relaxation (32 atoms, 16 k-points, 6 steps): 77 s on 4 vCPUs (Intel Xeon Platinum 8259CL).", "r²SCAN single point with band energies, 3 runs (32 atoms, 16 k-points): from 26 s (bands at 27 k-points) to 67 s (bands at 59 k-points) on 4 vCPUs, summing to 2.1 min.", "r²SCAN+SOC single point with band energies (32 atoms, 18 k-points, bands at 13 k-points): 82 s on 4 vCPUs (Intel Xeon 6975P-C).", "Together these used 26 vCPU-minutes."]}}